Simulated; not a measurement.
{"step": "CoCl2* → CoCl* + Cl*", "covered_by": "H*, 12 in the cell, or 10.8 a nm²", "face": "CoSi₂(111)", "about": "Part of a network of reactions for the thermal atomic layer deposition of CoSi2 on itself. The slab was cut from the crystal at rev-vdW-DF2's lattice (a = 5.349 Å), and is 10.7 Å thick, with its lowest 50% of atoms held and Si outermost. In rev-vdW-DF2 it had the lowest surface energy of 18 endings of 9 low-index faces that aren't polar, each in its smallest cell, at chemical potentials midway between those of the film's equilibria with its two neighbouring solids. In rev-vdW-DF2's tests of this slab with Cl, CO and an adatom, a finer k-mesh than the energies' moved an energy of adsorption by up to 0.02 eV (1.6%), a wider cell (where the site was the same) by 0.01 eV (1.2%), and more held layers by 0.09 eV (7.5%), where the percentages are of those energies' mean size.", "method": "Plane-wave PAW DFT in our DFT code. rev-vdW-DF2 made the structures and vibrations, from starts that learned potentials proposed, and r²SCAN+rVV10, optB88-vdW and RPBE are single points on those structures. optB88-vdW is close kin to rev-vdW-DF2, so their agreement shows little. RPBE has no dispersion, so it binds large fragments too weakly, to the slab and to each other. A star marks what is adsorbed. Energies are electronic, with no zero-point energy unless they say so. PET-MAD ran with D3 dispersion. The slab is Co36Si72, with its lowest 54 atoms held, in a cell of 1.12 nm² by 25 Å, with a dipole correction. Its k-mesh is 2×2 shifted for structures and 3×3 shifted for energies, which are extrapolated from a Gaussian smearing of 0.2 eV. Each energy had a search for lower electronic states. rev-vdW-DF2's also tested for a magnet, and the other methods have spin only where it found one. In a bond or a structure the slab's atoms are marked (s) and the layer's (l), and z is from the slab's highest atom under the layer alone. Atoms count as bonded within 1.22 times the sum of their covalent radii plus 0.1 Å, and hollows of different stacking aren't told apart. Wavenumbers are with the slab held still, so by the reduced mass the stretch of a bond to one of its atoms is too low, by up to about half where that atom is much the lighter. The layer is held still too, so the stretch of a heavy atom's bond to one of its light atoms can be several times too low. The layer's copies are spectators, and whatever the equation names is added to them. Every structure has that same count, which stay whole on the slab but are arranged anew, and its energy is taken against the layer alone, as its own search arranged it, which needn't be the lowest way. What is added can squeeze the spectators into the rest of a small cell, which can cost more than on a wide face at this coverage. Only a metal atom that is added, bare or in a complex, may bond to spectators, and not if one of its ligands is their like. Any other bond to one counts as another species, and so as another step. Whether such a layer would form, or last at a process's temperature, isn't tested here. Each reactant and product is at its lowest found, in a cell of its own with the whole layer. But CoCl2* was sought by landing the free molecule, so a lower form may lie behind a barrier. A path may pass through such a form, and the values still count from the given one.", "the_layer_alone_in_rev-vdW-DF2": {"copies_by_their_bonds": {"H to 1 Co and 1 Si": 9, "H to 1 Si": 3}}, "search": "The learned potential PET-MAD began 18 scans and 40 guesses with the bonds half made, tried tops in 96 further arrangements of the spectators, and refined the lowest. DFT tried 3 of its lowest paths, and a lower one may exist. Moves between sites, of the spectators too, are taken to be faster than the step.", "known_errors": ["Against 15 barriers of small molecules on Ru, Rh, Ir and NiAl, derived from measurements (three are those of functionals that match molecular beams, one of them RPBE), the mean absolute error was 0.41 eV (46% of the mean size) in rev-vdW-DF2, 0.50 (55%) in r²SCAN+rVV10, 0.35 (39%) in optB88-vdW and 0.16 (18%) in RPBE. On average rev-vdW-DF2 put the 7 from the gas 0.56 eV (77%) too low, the 5 splittings on the surface 0.29 eV (31%) too low and the 3 recombinations 0.28 eV (22%) too high. In rev-vdW-DF2, 29 differences between them of over 0.2 eV (0.87 on average) were 58% off, and 86% had the right sign. So rev-vdW-DF2 missed our pass mark (0.2 eV and 25%, with differences under 50% off and 85% right in sign). RPBE met it. Trends between faces are barely tested. No measured case had a halogen, a precursor or a large ligand, or was on Mo or a silicide.", "In all 26 whole reactions that were checked against tabulated enthalpies (of metal halides, carbonyls and RuO₄), all four methods put the way from the gaseous precursor to the film too far uphill, by a mean 1.6 to 1.9 eV a molecule (47% to 57% of the mean size). Their spread doesn't show this error, and how it's shared among the steps is unknown.", "That check is of clean faces. Among spectators only two values were checked, water's binding among O on Ru and CO's barrier to burning among O on Rh (with 0.44 of a layer, against the measured 0.5), and the mean absolute error was 0.18 eV (20% of the mean size) in rev-vdW-DF2, 0.33 (37%) in r²SCAN+rVV10, 0.18 (21%) in optB88-vdW and 0.27 (30%) in RPBE. These are too few for a pass.", "A lower arrangement may exist. A fragment that is no step's reactant has seldom had such a start.", "Of 161 random states and tops on covered faces, a search twice as long from another seed found one lower by over 0.1 eV for 29 (18%), by 1.12 eV at most, and only a higher one for 25. It found one for 1 of the 2 that had none.", "In 14 random cases with no spin in the narrower cells, VASP's r²SCAN+rVV10 gave the saddles' heights over their two ends within 0.008 eV of this program's on average (1.0% of their mean size), and 0.04 eV at worst."], "outcome": "The top is a saddle that was converged on DFT's forces, with a negative curvature along its mode. DFT relaxations from its two sides gave the structures before and after it. Those could stop at 0.05 eV/Å, so either may be a shelf and no true minimum.", "top_above_the_reactants_eV": {"covered": {"rev-vdW-DF2": 1.06, "r²SCAN+rVV10": 1.0, "optB88-vdW": 1.03, "RPBE": 1.12, "range": "0.12 eV, 11% of their mean size (0.06 eV without RPBE)"}, "clean": {"rev-vdW-DF2": 0.24, "r²SCAN+rVV10": 0.3, "optB88-vdW": 0.26, "RPBE": 0.31}}, "top_above_the_free_molecule_eV": {"covered": {"rev-vdW-DF2": -2.47, "r²SCAN+rVV10": -1.98, "optB88-vdW": -2.3, "RPBE": -1.12, "range": "1.35 eV, 69% of their mean size (0.49 eV without RPBE)", "signs": "agree"}, "clean": {"rev-vdW-DF2": -3.31, "r²SCAN+rVV10": -2.69, "optB88-vdW": -3.11, "RPBE": -2.06}}, "top_above_the_products_eV": {"covered": {"rev-vdW-DF2": 1.47, "r²SCAN+rVV10": 1.34, "optB88-vdW": 1.49, "RPBE": 1.59, "range": "0.25 eV, 17% of their mean size (0.15 eV without RPBE)"}, "clean": {"rev-vdW-DF2": 0.3, "r²SCAN+rVV10": 0.37, "optB88-vdW": 0.3, "RPBE": 0.36}}, "reaction_energy_eV": {"covered": {"rev-vdW-DF2": -0.42, "r²SCAN+rVV10": -0.34, "optB88-vdW": -0.46, "RPBE": -0.47, "range": "0.13 eV, 31% of their mean size (0.12 eV without RPBE)", "signs": "agree"}, "clean": {"rev-vdW-DF2": -0.06, "r²SCAN+rVV10": -0.07, "optB88-vdW": -0.04, "RPBE": -0.05}}, "rise_of_the_top_from_the_clean_face_eV": {"rev-vdW-DF2": 0.84, "r²SCAN+rVV10": 0.7, "optB88-vdW": 0.81, "RPBE": 0.94, "range": "0.24 eV, 29% of their mean size (0.14 eV without RPBE)", "signs": "agree"}, "entrance": "PET-MAD pressed the molecule through the layer onto the slab and lifted it off in several ways, and DFT relaxed only the highest point of the lowest one or two, with the height of its centre held and springs that keep its bonds from stretching far, which can raise it. A point whose layer then moved by over 0.8 Å is passed over, so the easiest way in may be lower. It lay 2.5 Å from the slab, and at -0.92 eV against the free molecule in rev-vdW-DF2. So no clear barrier over the gas was seen, but the potential may hide one further in.", "rates": {"about": "By transition-state theory, at kT/h over the highest in free energy of the top and the two sides, with no tunnelling, diffusion or count of equivalent paths. Where two fragments meet, a constant is per site, and is to be multiplied by both coverages. The adsorbate's atoms vibrate harmonically on a rigid slab, with imaginary modes and those under 50 cm⁻¹ raised to that, which understates the entropy of what is loosely bound. They leave out the layer's own vibrations and the entropy of its arrangements.", "°C": [200, 300, 400], "forward": {"rev-vdW-DF2_zero_point_change_to_the_top_eV": -0.01, "rev-vdW-DF2_prefactor_over_the_top_at_300_°C_per_s": "4.4e+12", "log10_rate_constant_per_s": {"rev-vdW-DF2": [1.5, 3.5, 4.8], "r²SCAN+rVV10": [2.1, 4.0, 5.3], "optB88-vdW": [1.8, 3.7, 5.1], "RPBE": [0.8, 2.9, 4.4], "range": [1.3, 1.1, 0.9], "range_without_RPBE": [0.6, 0.5, 0.5]}}, "backward": {"rev-vdW-DF2_zero_point_change_to_the_top_eV": -0.02, "rev-vdW-DF2_prefactor_over_the_top_at_300_°C_per_s": "4.8e+12", "log10_rate_constant_per_s": {"rev-vdW-DF2": [-2.8, -0.1, 1.8], "r²SCAN+rVV10": [-1.4, 1.1, 2.8], "optB88-vdW": [-3.0, -0.2, 1.7], "RPBE": [-4.0, -1.1, 1.0], "range": [2.6, 2.2, 1.8], "range_without_RPBE": [1.6, 1.3, 1.1]}}, "from_the_gas": {"about": "Of an ideal gas that is trapped at every collision, and then either leaves or takes this step, on 15 sites a nm². It assumes a free way to where the path begins, which may be a ready hole in the layer, so the real chance may be orders of magnitude lower.", "collisions_per_site_and_s_at_10_Pa": [7100.0, 6400.0, 5900.0], "log10_chance_per_collision_if_the_way_in_is_free": {"rev-vdW-DF2": [0.0, 0.0, 0.0], "r²SCAN+rVV10": [0.0, 0.0, 0.0], "optB88-vdW": [0.0, 0.0, 0.0], "RPBE": [0.0, 0.0, 0.0], "range": [0.0, 0.0, 0.0], "range_without_RPBE": [0.0, 0.0, 0.0]}}}, "in_rev-vdW-DF2": {"apart": {"CoCl2*": "Co to 3 Co and 4 Si; Cl to 1 Si (×2); Co to a spectator's H", "CoCl*": "Co to 3 Co and 4 Si; Cl to 1 Si; Co to a spectator's H (×2)", "Cl*": "Cl to 1 Si"}, "along_the_path": {"before": {"eV_against_the_top_on_the_structures_mesh": -0.92, "parting_Co1–Cl2_Å": 2.4, "bonded": "Co to 3 Co and 4 Si; Cl to 1 Si (×2); Co to a spectator's H"}, "top": {"eV_against_the_top_on_the_structures_mesh": 0.0, "parting_Co1–Cl2_Å": 2.83, "bonded": "Co to 3 Co and 4 Si; Cl to 1 Co and 1 Si; Cl to 1 Si; Co to a spectator's H"}, "after": {"eV_against_the_top_on_the_structures_mesh": -1.09, "parting_Co1–Cl2_Å": 4.52, "bonded": "Co to 3 Co and 4 Si; Cl to 1 Si (×2); Co to a spectator's H"}}, "at_the_top": {"bonds_to_the_slab_Å": {"Co1–Si(s)": [2.24, 2.27, 2.36, 2.45], "Co1–Co(s)": [2.56, 2.57, 2.58], "Cl2–Co(s)": [2.44], "Cl2–Si(s)": [2.45], "Cl3–Si(s)": [2.2]}, "own_bonds_Å": {"Co1–Cl3": 2.52}, "bader_charge_e": -1.13, "bader_charges_e": {"Co1": 0.06, "Cl2": -0.53, "Cl3": -0.65}, "work_function_eV": {"the_layer_alone": 4.57, "with_it": 4.88}, "moment_of_the_cell_μB": 0.81, "wavenumbers_cm-1": "99i 83 102 160 177 194 230 247 266", "to_the_nearest_spectators_Å": ["Co1–H(l) 1.64", "Cl2–H(l) 2.77", "Co1–H(l) 2.79"], "structure_Å": "Co1 0.00 0.00 0.65; Cl2 0.90 2.49 1.66; Cl3 -1.85 0.80 2.15; Si(s) 0.05 0.05 -1.62; Co(s) 1.97 -0.97 -0.69; Co(s) 0.04 2.24 -0.62; Co(s) -1.86 -1.04 -0.78; Si(s) 0.05 -2.13 -0.05; Si(s) -1.94 1.16 -0.02; Si(s) 2.00 1.19 -0.11; H(l) 0.13 -1.40 1.49; H(l) 3.43 1.90 0.71; H(l) 2.47 -1.31 0.72"}}, "run_times": ["a search for a fragment's layers with the learned potential PET-MAD (134 atoms): 1,707 s on 16 vCPUs (AMD EPYC).", "anneals by molecular dynamics, and relaxations with a learned potential, and not DFT (120 atoms): 94 s on one shared H100.", "relaxations with a learned potential, and not DFT (120 atoms): 1 s on one shared H100.", "rev-vdW-DF2 relaxation of a slab in our DFT code, 5 runs (120 atoms): 44 to 104 s each on 16 vCPUs (AMD EPYC, Intel Xeon).", "rev-vdW-DF2 single point on a slab in our DFT code, with a search for lower electronic states, 3 runs (120 to 123 atoms): 102 to 890 s each on 16 vCPUs (AMD EPYC, Intel Xeon).", "a search for a fragment's poses with the learned potential PET-MAD (111 atoms): 1,272 s on 16 vCPUs (AMD EPYC).", "a search for a step's saddles with the learned potential PET-MAD, 2 runs (111 to 123 atoms): 918 to 1,987 s each on 16 vCPUs (AMD EPYC).", "a search for a fragment's poses among spectators with the learned potential PET-MAD (123 atoms): 655 s on 16 vCPUs (Intel Xeon).", "rev-vdW-DF2 search for a saddle and its ends in our DFT code, with the learned potential PET-MAD choosing the steps (123 atoms): 744 s on 16 vCPUs (AMD EPYC).", "r²SCAN+rVV10 single point on a slab in our DFT code, with a search for lower electronic states (120 atoms): 171 s on 16 vCPUs (AMD EPYC).", "optB88-vdW single point on a slab in our DFT code, with a search for lower electronic states (120 atoms): 42 s on 16 vCPUs (AMD EPYC).", "RPBE single point on a slab in our DFT code, with a search for lower electronic states (120 atoms): 42 s on 16 vCPUs (AMD EPYC).", "r²SCAN+rVV10 single point on a slab in our DFT code, with a search for lower electronic states (123 atoms): 190 s on 32 vCPUs (AMD EPYC).", "optB88-vdW single point on a slab in our DFT code, with a search for lower electronic states (123 atoms): 139 s on 32 vCPUs (AMD EPYC).", "RPBE single point on a slab in our DFT code, with a search for lower electronic states (123 atoms): 112 s on 32 vCPUs (AMD EPYC).", "rev-vdW-DF2 force constants of an adsorbate by finite differences in our DFT code (123 atoms): 283 s on 16 vCPUs (AMD EPYC)."]}